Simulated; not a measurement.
{"formula": "CuMg2O3", "space_group": "C2/m", "property": "lattice thermal conductivity", "of": {"temperature_K": 600}, "method": {"name": "the phonons' Boltzmann equation with three-phonon, four-phonon and isotope scattering but none by spins, and wave-like tunnelling between branches, on forces from r²SCAN", "program": "The DFT code, phono3py 4.13 and FourPhonon 1.3, with our own scripts for the force constants", "known_error": "In our test of r²SCAN near 300 K on 7 crystals with such strongly damped phonons, it was typically a factor of 1.4 from the measured value, and mostly too low. None of those was a metal or a magnet, or held hydrogen."}, "notes": ["The crystal is taken as perfectly ordered, and any mixing of its elements on one kind of site, as in a solid solution, would usually lower the conductivity, and greatly if their masses differ widely.", "The conductivity is a mean over directions, for the perfect lattice as it is at 0 K, whether or not that survives to this temperature.", "The force constants were fitted to the forces in 58 randomly displaced supercells, with Born charges found by perturbation theory with PBEsol+U, on the crystal as relaxed in that, with a U of 7 eV on Cu.", "The strongest bonds set the cubic forces' share, which says little of a loosely held atom.", "The carriers' medians are weighted by the heat that each mode carries, and that of the free path needn't be the product of the other two. These medians follow whichever modes still carry the heat, so more scattering can raise them.", "The carriers' speed along a direction is only its part that way, and the figures that name no direction are of the mean.", "Branches are counted from the lowest at each wavevector.", "The phonons' mesh has 2,210 wavevectors, and a listed mode's share of the heat is that of all its equivalent wavevectors together. The modes nearest Γ also stand for the longer waves that the mesh misses, so their shares, and those of the lowest frequencies, depend on the mesh. The four-phonon rates are sampled at random, so the lifetime and share of a mode that is scattered mostly that way can be far off.", "Tunnelling between branches is in the conductivity, and is left out of the shares of the heat and of the medians.", "The grains' walls are taken to scatter every phonon. The values by axis within one grain have the bulk crystal's tunnelling.", "An element's sites are numbered in the order in which the structure lists them.", "The heat capacity and the diffusivity too are the vibrations' alone.", "Wavevectors q are in the reciprocal axes of the conventional cell.", "The remaining notes are on the crystal's structure and ground state.", "r²SCAN can choose the wrong magnetic order, or give one to a crystal that really has none."], "caution": "Some of these results are doubtful; see the notes after them.", "values": {"conductivity_W_per_m_K": 7.7, "conductivity_by_axis_W_per_m_K": {"a": 8.6, "b": 8.4, "c": 7.5}, "principal_conductivities_W_per_m_K": [4.5, 8.4, 10], "isotopically_pure_conductivity_W_per_m_K": 7.8, "conductivity_in_100_nm_grains_W_per_m_K": 5.2, "conductivity_by_axis_within_one_100_nm_grain_W_per_m_K": {"a": 5.5, "b": 5.8, "c": 5.3}, "frequency_below_which_heat_is_carried_in_100_nm_grains_cm-1": {"50%": 139, "90%": 414}, "percent_of_heat_by_the_lowest_three_branches_in_100_nm_grains": 65, "lattice_thermal_diffusivity_mm2_per_s": 1.9, "isochoric_heat_capacity_MJ_per_m3_K": 4.1, "heat_carriers": {"median_free_path_nm": 25, "median_speed_km_per_s": 4.5, "median_lifetime_ps": 5.0, "percent_of_heat_capacity_that_carries_half_the_heat": 0.41}, "heat_carriers_along_the_best_direction": {"median_speed_km_per_s": 3.9, "median_lifetime_ps": 5.5, "percent_of_heat_capacity_that_carries_half_the_heat": 0.21}, "heat_carriers_along_the_worst_direction": {"median_speed_km_per_s": 2.8, "median_lifetime_ps": 4.5, "percent_of_heat_capacity_that_carries_half_the_heat": 0.25}, "frequency_below_which_heat_is_carried_cm-1": {"50%": 95, "90%": 372}, "percent_of_heat_by_frequency_cm-1": {"0 to 50": 30, "50 to 100": 23, "100 to 150": 17, "150 to 200": 8, "200 to 250": 3, "250 to 300": 4, "300 to 350": 4, "350 to 400": 4, "400 to 450": 4, "over 450": 4}, "percent_of_heat_by_branch": {"1": 16, "2": 45, "3": 16, "4": 2, "5": 2, "6": 2, "7 to 18": 17}, "modes_that_carry_the_most_heat": [{"branch": 2, "at": "q = (1/5, 0, 0)", "equivalent_wavevectors": 2, "frequency_cm-1": 38, "speed_km_per_s": 5.2, "lifetime_ps": 110, "percent_of_heat": 5.8}, {"branch": 2, "at": "q = (0, 1/13, 0)", "equivalent_wavevectors": 2, "frequency_cm-1": 35, "speed_km_per_s": 5.6, "lifetime_ps": 110, "percent_of_heat": 5.5}, {"branch": 2, "at": "q = (0, 0, 1/17)", "equivalent_wavevectors": 2, "frequency_cm-1": 31, "speed_km_per_s": 4.8, "lifetime_ps": 110, "percent_of_heat": 4.5}, {"branch": 2, "at": "q = (1/5, 0, −1/17)", "equivalent_wavevectors": 2, "frequency_cm-1": 49, "speed_km_per_s": 5.5, "lifetime_ps": 82, "percent_of_heat": 4.3}, {"branch": 1, "at": "q = (0, 1/13, 0)", "equivalent_wavevectors": 2, "frequency_cm-1": 28, "speed_km_per_s": 4.4, "lifetime_ps": 120, "percent_of_heat": 3.5}, {"branch": 3, "at": "q = (1/5, 1/13, 0)", "equivalent_wavevectors": 4, "frequency_cm-1": 82, "speed_km_per_s": 8.5, "lifetime_ps": 8.8, "percent_of_heat": 1.9}, {"branch": 1, "at": "q = (1/5, 1/13, −1/17)", "equivalent_wavevectors": 4, "frequency_cm-1": 50, "speed_km_per_s": 4.5, "lifetime_ps": 23, "percent_of_heat": 1.4}, {"branch": 3, "at": "q = (0, 1/13, 1/17)", "equivalent_wavevectors": 4, "frequency_cm-1": 72, "speed_km_per_s": 8.0, "lifetime_ps": 7.0, "percent_of_heat": 1.3}], "heat_capacity_weighted_anharmonic_linewidth_percent_of_frequency": 4.3, "that_linewidth_without_four_phonon_scattering_percent": 2.6, "cubic_forces_at_classical_thermal_displacements_percent_of_harmonic": 22, "four_phonon_percent_of_heat_carrying_phonons_scattering": 17, "tunnelling_percent_of_conductivity": 9}, "structure": {"cell": {"a": 9.27, "b": 4.115, "c": 3.043, "beta": 102.52}, "sites": [["Cu", "2a", 0, 0, 0], ["Mg", "4i", 0.3323, 0, 0.3323], ["O", "2b", 0, 0.5, 0], ["O", "4i", 0.1732, 0, 0.7184]], "relaxed_in": "r²SCAN", "starting_structure": "a calculated one from the Open Quantum Materials Database"}, "ground_state": {"method": "r²SCAN", "program": "dft", "energy_above_hull_meV_per_atom": 60, "magnetic_order": "antiferromagnetic"}, "notes_on_the_results": {"notes": ["The direction of the lowest principal value lies 33° from the normal to a and b.", "The forces are those of the antiferromagnetic state that was calculated, at 0 K. Its spins then have less symmetry than the crystal, so the fit averages the force constants over their domains, and misses the harmonic forces by 0.9%. Heat that the spins carry is left out, and so is their scattering of phonons. That scattering would lower the lattice's part, above all where the spins are disordered. In our test at 300 K, MnF₂, MnO and MnTe, and NiO and Fe₂O₃ with a U, came out at 0.7 to 1.4 times their measured conductivities, but Cr₂O₃ at 3.4 times.", "The conductivity would be 25% higher without four-phonon scattering, and 1% lower in the relaxation-time approximation.", "Our own correction for the longest sound waves, which phono3py's mesh samples poorly, gives 14% of the conductivity.", "Tunnelling isn't calculated again for the mean values without four-phonon scattering, with one isotope of each element and in grains, but is held at 0.68 W/(m K).", "By the fitted force constants, the lowest optical mode at Γ is 168 cm⁻¹, with 57% of its kinetic energy on Cu, 27% on Mg and 16% on O (16% on O2); and the lowest mode of the waves that double the cell, at the zone-boundary point q = (1, 0, 0), is 112 cm⁻¹, moving the atoms mostly along c, with 87% of its kinetic energy on Cu and 11% on O.", "At 600 K its phonons are strongly damped. Heat then also shifts their frequencies, which is left out, and can change the value by a third or more.", "A separate calculation of its harmonic spectrum, by frozen waves, found no imaginary mode at its own wavevectors.", "The remaining notes are on the crystal's structure and ground state.", "The crystal's relaxation began in space group Immm with 6 atoms in the primitive cell, and didn't keep that symmetry.", "Against the structure on which the magnetic orders were first compared, the lowest one's relaxation strains the crystal by up to 7.3% and shifts atoms by up to 0.14 Å.", "Without a U, the gap in r²SCAN of a compound with moments on an open d shell can be several times too narrow."]}, "run_times": {"this_property": ["Drawing of randomly displaced supercells: 3 s on 4 vCPUs (Intel Xeon).", "r²SCAN single point, 62 runs (spin-polarised): from 20 s (72 atoms, 6 k-points) to 2.9 min (120 atoms, 16 k-points) on 16 vCPUs (AMD EPYC), summing to 66 min.", "PBEsol+U single point, 4 runs (24 atoms, spin-polarised): from 13 s (36 k-points, light settings) to 19 s (45 k-points) on 4 vCPUs (AMD EPYC), summing to 62 s.", "PBEsol+U single point (24 atoms, 175 k-points, spin-polarised): 26 s on 16 vCPUs (AMD EPYC).", "PBEsol+U search for the lowest filling of the orbitals, 2 runs (24 atoms, 12 k-points, spin-polarised, light settings): 12 to 16 s each on 4 vCPUs (AMD EPYC).", "PBEsol+U relaxation (24 atoms, 45 k-points, spin-polarised, 6 steps): 14 s on 16 vCPUs (AMD EPYC).", "PBEsol+U single point with band energies, 3 runs (24 atoms, 175 k-points, spin-polarised): from 23 s (bands at 15 k-points) to 38 s (bands at 156 k-points) on 16 vCPUs (AMD EPYC), summing to 95 s.", "PBEsol+U DFPT permittivity and Born charges with their ground state (24 atoms, 72 k-points, 288-point k-mesh for the field's response in a reduced basis, spin-polarised): 7.3 min on 32 vCPUs (AMD EPYC).", "phono3py and FourPhonon, phonon Boltzmann transport with three-phonon scattering and randomly sampled four-phonon processes, after a fit of force constants to given forces (6 atoms, 2,210 three-phonon q-points): 7.5 min on 16 vCPUs (Intel Xeon).", "Together these used 24 vCPU-hours."]}}